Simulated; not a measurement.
{"formula": "In7Sn", "space_group": "Fm-3m", "property": "relaxed structure and formation energy", "method": {"name": "r²SCAN", "program": "dft", "known_error": "On alloys and other crystals with few anions or none in our tests, it missed measured formation enthalpies by 0.05 eV per atom and volumes by 1.5% on average. Its competing phases and elements may have used any of our builds. Put on one zero, their energies agreed within 0.13 meV per atom in nine of ten, but about one magnetic run in fifty ended in another state."}, "notes": ["A learned potential took the relaxation's first steps, and DFT finished it. No distortion of lower symmetry was looked for, except any that an order of spins or orbitals brings, so the crystal may be unstable against one.", "The hull is built from a list of measured and predicted phases of these elements, in the same method. Most of those were relaxed by a learned potential and then loosely by DFT, which in a few left the potential's cell as it was.", "The states at the Fermi level are averaged over about 0.1 eV.", "A label such as In1 counts that element's sites, in the structure's order.", "The formation energy is relative to tetragonal In and grey Sn.", "Our list of phases has no other structure of this formula, so none was compared.", "r²SCAN puts grey tin, the reference for Sn, about 0.1 eV per atom too far below white tin, the metal (against the real difference in Mehl et al., arXiv:2010.07168). So a metal's formation energy can be about 0.1 eV too high for each Sn atom, as our fit to measured intermetallics also finds, with a wide scatter. That changes its energy above the hull only where elemental Sn is a competing phase."], "caution": "Some of these results are doubtful; see the notes after them.", "values": {"formation_energy_eV_per_atom": 0.029, "energy_above_hull_meV_per_atom": 46, "cohesive_energy_eV_per_atom": 2.48, "band_gap_eV": 0.0, "states_at_fermi_level_per_eV_per_atom": 0.46, "unenhanced_sommerfeld_coefficient_mJ_per_K2_per_mol_of_atoms": 1.08, "density_g_per_cm3": 7.28, "volume_Å3_per_atom": 26.31, "magnetic_order": "none", "formation_energy_with_spin_orbit_eV_per_atom": 0.03, "band_gap_with_spin_orbit_eV": 0.0, "states_at_fermi_level_with_spin_orbit_per_eV_per_atom": 0.46, "dimensions_of_bonding": 3, "is_polar": false, "nearest_neighbours_Å": {"In–In": 3.34, "In–Sn": 3.34}, "neighbours": {"In1": "12 In at 3.34 Å [cuboctahedron]", "In2": "10 In at 3.34 Å and 2 Sn at 3.34 Å [cuboctahedron]", "Sn": "12 In at 3.34 Å [cuboctahedron]"}, "lowest_mixture_of_other_formulas": [{"formula": "In", "space_group": "Cmce", "share_of_atoms": 0.875, "formation_energy_eV_per_atom": -0.019, "lies_below_the_elements_reference": true, "structure_is_by_analogy": true}, {"formula": "Sn", "share_of_atoms": 0.125}], "energy_above_that_mixture_meV_per_atom": 46}, "structure": {"cell": {"a": 9.443}, "sites": [["In", "4a", 0, 0, 0], ["In", "24d", 0, 0.25, 0.25], ["Sn", "4b", 0.5, 0.5, 0.5]], "relaxed_in": "r²SCAN", "before_relaxation": {"source": "a calculated one from the Alexandria database", "space_group": "Fm-3m", "cell": {"a": 9.568}, "sites": [["In", "4a", 0, 0, 0], ["In", "24d", 0, 0.25, 0.25], ["Sn", "4b", 0.5, 0.5, 0.5]]}}, "notes_on_the_results": {"notes": ["The values with spin–orbit coupling rest on a further run, with no atom moved. All the others leave it out. The coupling's change in the states at the Fermi level is only rough, above all near a band's edge, since its tetrahedra aren't corrected for the bands' curvature.", "In a separate calculation of its elastic constants at 0 K, a strain lowered the structure's energy, so it came out mechanically unstable. These values are for it undistorted.", "The relaxed crystal is itself among the listed phases, one from Alexandria.", "No moments survive from a start with parallel spins."]}, "run_times": {"relaxation_and_ground_state": ["The learned potential PET-MAD, first guess at the structure, which DFT may not use (8 atoms): 10 s on 4 vCPUs (AMD EPYC).", "r²SCAN single point, 3 runs (8 atoms): from 6 s (4×4×4 k-mesh, spin-polarised) to 9 s (6×6×6 k-mesh, spin-polarised, light settings) on 4 vCPUs (AMD EPYC), summing to 22 s.", "r²SCAN relaxation, 2 runs (8 atoms, 5 steps): 11 s (6×6×6 k-mesh) and 12 s (432 k-points) on 4 vCPUs (AMD EPYC).", "r²SCAN single point with band energies (8 atoms, 6×6×6 k-mesh, bands at 45 k-points): 9 s on 4 vCPUs (AMD EPYC).", "r²SCAN single point with density of states (8 atoms, 5×5×5 k-mesh, 10×10×10 k-mesh for the density of states): 9 s on 4 vCPUs (AMD EPYC).", "r²SCAN+SOC single point with density of states (8 atoms, 5×5×5 k-mesh, 10×10×10 k-mesh for the density of states): 8 s on 16 vCPUs (AMD EPYC).", "Together these used 7.0 vCPU-minutes."]}}